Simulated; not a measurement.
{"formula": "Mg3Rh3Ga2", "space_group": "Immm", "property": "optical response and colour of a metal", "method": {"name": "r²SCAN", "program": "dft", "known_error": "In our tests on 21 metals, its reflectance near 633 nm missed the measured one by 4 percentage points in the median, but by 19 to 28 in copper, TiN and AuAl₂, and in an earlier test by 38 in VN."}, "notes": ["The spectrum is that of independent particles, without local fields or spin–orbit coupling. The free electrons' damping isn't calculated, but taken as 0.1 eV. The transitions between bands are smeared by 0.1 eV, and their lifetimes, which would smooth peaks and dips, are left out.", "A reflectance is a flat surface's at normal incidence, and the colour is that of its mirror reflection in daylight. They and ε are means over polarisations. The film is free-standing and has that mean ε, and the sunlight is AM1.5G. The sphere is far smaller than the wavelength, and a value for a range is a mean over photon energy.", "The lowest plasmon is taken as the first energy at which ε₁ rises through zero with an ε₂ under 2, or under 5 if that zero is sharp. The strongest peak of energy loss can lie far higher. Over 8 eV ε₁ often grazes zero, so the plasmon can be many eV wide, and another zero could have counted. Its energy hasn't been tested against measurement."], "structure": {"cell": {"a": 3.363, "b": 4.171, "c": 17.114}, "sites": [["Mg", "2a", 0, 0, 0], ["Mg", "4j", 0.5, 0, 0.3818], ["Rh", "2c", 0.5, 0.5, 0], ["Rh", "4j", 0.5, 0, 0.1417], ["Ga", "4i", 0, 0, 0.2509]], "relaxed_in": "r²SCAN", "starting_structure": "a calculated one from the Alexandria database"}, "values": {"unscreened_plasma_energy_of_free_electrons_eV": 3.85, "least_unscreened_plasma_energy_over_polarisations_eV": 3.39, "polarisation_of_plasmon_and_onset": "along b", "lowest_plasmon_eV": 14.94, "interband_onset_eV": null, "reflectance_percent": {"450 nm": 47, "550 nm": 54, "633 nm": 56, "650 nm": 56}, "permittivity_at_633_nm": {"ε1": -3.1, "ε2": 18}, "interband_ε2": {"0.5 eV": 60, "0.75 eV": 45, "1 eV": 31, "1.25 eV": 27, "1.5 eV": 25, "2 eV": 18, "3 eV": 11, "5 eV": 8.5}, "plasmonic_quality_−ε1/ε2_at_633_nm": 0.17, "colour_CIELAB": {"L*": 78, "a*": 0, "b*": 6, "C*": 6}, "sunlight_absorbed_by_an_opaque_piece_percent": 42, "daylight_through_a_10_nm_film_percent": 28, "width_of_hyperbolic_range_eV": 0.0, "absorption_of_a_small_sphere_in_water_um2_per_um3": {"400 to 700 nm": 19, "700 to 1350 nm": 5.4}, "mean_interband_ε2_from_800_to_2500_nm": 36}, "ground_state": {"method": "r²SCAN", "program": "dft", "energy_above_hull_meV_per_atom": 90, "magnetic_order": "none"}, "notes_on_the_results": {"notes": ["The free electrons' plasma energy is 3.85 eV (3.5 along a, 4.6 along b and 3.4 along c). The plasmon is given for light polarised along b, where the crystal conducts best. That polarisation's ε₁ first rises through zero at 4.04 eV, but with an ε₂ of 6.9 that is too damped to count as a plasmon. The lowest zero that is sharp, or has little loss, is the plasmon at 14.94 eV.", "For light polarised along b, the ε₂ of the transitions between bands is already over 1 at 0.3 eV, the lowest energy that is looked at, so no onset is given. A clear window, in which it stays under 1 just above the plasmon, is looked for only where the plasmon lies under 5 eV.", "At 633 nm, by axis, ε is −3.7 + 14i along a, −6.3 + 20i along b and 0.63 + 20i along c. Depending on the polarisation, it reflects 54% along a, 60% along b and 53% along c, a contrast of 7 points.", "The absorption of a small sphere of it in water has no strong, clear peak between 0.5 and 5 eV, but rises to 59 μm² per μm³ by 5 eV. The sphere's plasmon needs ε₁ near −3.5 and a small ε₂.", "From 2.60 eV to 4.03 eV, ε₁ is negative for one polarisation and positive for another, and that is the widest of several such stretches. But to count as hyperbolic it has to be larger in size than ε₂ in both, and no such range is 0.05 eV wide. Within that stretch it comes nearest at 3.51 eV, where ε is 1.8 + 8.7i along a, −1.6 + 7.8i along b and −0.61 + 10i along c."]}, "run_times": {"this_property": ["r²SCAN single point with independent-particle optics (8 atoms, 512 k-points, 107 bands, k·p interpolation between the k-points): 83 s on 4 vCPUs (AMD EPYC)."]}}